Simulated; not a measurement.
{"formula": "La3HfN4", "space_group": "Pmn2_1", "property": "relaxed structure and formation energy", "method": {"name": "r²SCAN", "program": "dft", "known_error": "On compounds other than oxides and halides in our tests, it missed measured formation enthalpies by 0.06 eV per atom and volumes by 1.6% on average. Its competing phases and elements may have used any of our builds. Put on one zero, their energies agreed within 0.13 meV per atom in nine of ten, but about one magnetic run in fifty ended in another state."}, "notes": ["A learned potential took the relaxation's first steps, and DFT finished it. No distortion of lower symmetry was looked for, except any that an order of spins or orbitals brings, so the crystal may be unstable against one.", "The values with spin–orbit coupling rest on a further run, with no atom moved and the spins started along c. All the others leave it out.", "The hull is built from a list of measured and predicted phases of these elements, in the same method. Most of those were relaxed by a learned potential and then loosely by DFT, which in a few left the potential's cell as it was.", "In our tests the cohesive energies of 22 transition metals missed by 0.4 eV per atom on average, and a compound carries its elements' errors in proportion.", "The states at the Fermi level are averaged over about 0.1 eV.", "A label such as La1 counts that element's sites, in the structure's order.", "The formation energy is relative to double hcp La, hcp Hf and N₂ molecules.", "Our list of phases has no other structure of this formula, so none was compared."], "caution": "Some of these results are doubtful; see the notes after them.", "values": {"formation_energy_eV_per_atom": -1.577, "energy_above_hull_meV_per_atom": 77, "cohesive_energy_eV_per_atom": 6.24, "band_gap_eV": 0.0, "states_at_fermi_level_per_eV_per_atom": 0.2, "unenhanced_sommerfeld_coefficient_mJ_per_K2_per_mol_of_atoms": 0.48, "density_g_per_cm3": 6.83, "volume_Å3_per_atom": 19.78, "magnetic_order": "ferromagnetic", "kind_of_order_is_decided_in_this_method": false, "net_moment_μB_per_formula_unit": 0.8, "formation_energy_with_spin_orbit_eV_per_atom": -1.578, "band_gap_with_spin_orbit_eV": 0.0, "states_at_fermi_level_with_spin_orbit_per_eV_per_atom": 0.2, "dimensions_of_bonding": 3, "is_polar": true, "nearest_neighbours_Å": {"Hf–N": 2.04, "La–N": 2.33}, "neighbours": {"La1": "5 N (4 at 2.33 to 2.53 and 1 at 3.19 Å), 2 Hf at 3.55 and 3.77 Å and 8 La at 3.66 to 4.00 Å [distorted LaN₅ trigonal bipyramid]", "La2": "5 N (4 at 2.45 to 2.50 and 1 at 3.23 Å), 4 Hf at 3.58 to 4.02 Å and 8 La at 3.66 to 4.05 Å [distorted LaN₅ trigonal bipyramid]", "Hf": "4 N (1 at 2.04, 2 at 2.07 and 1 at 2.11 Å) and 6 La at 3.55 to 3.77 Å [HfN₄ tetrahedron, angles 101 to 115°]", "N1": "1 Hf at 2.11 Å and 4 La (2 at 2.48, 1 at 2.53 and 1 at 3.19 Å)", "N2": "1 Hf at 2.04 Å and 3 La (1 at 2.33 and 2 at 2.45 Å)", "N3": "1 Hf at 2.07 Å and 4 La (2 at 2.50, 1 at 2.51 and 1 at 3.23 Å)"}, "lowest_mixture_of_other_formulas": [{"formula": "LaN", "space_group": "I4mm", "share_of_atoms": 0.5, "formation_energy_eV_per_atom": -1.531, "structure_is_from": "our own calculations"}, {"formula": "LaHfN2", "space_group": "R-3m", "share_of_atoms": 0.5, "formation_energy_eV_per_atom": -1.777, "structure_is_from": "Alexandria"}], "energy_above_that_mixture_meV_per_atom": 77}, "structure": {"cell": {"a": 8.047, "b": 6.905, "c": 5.696}, "sites": [["La", "2a", 0, 0.1679, 0], ["La", "4b", 0.2481, 0.6665, 0.005], ["Hf", "2a", 0, 0.8356, 0.5245], ["N", "2a", 0, 0.1331, 0.4413], ["N", "2a", 0, 0.8452, 0.8832], ["N", "4b", 0.2165, 0.6894, 0.4408]], "relaxed_in": "r²SCAN", "before_relaxation": {"source": "a calculated one from the Alexandria database", "space_group": "Pmn2_1", "cell": {"a": 7.996, "b": 6.907, "c": 5.769}, "sites": [["La", "2a", 0, 0.1616, 0], ["La", "4b", 0.2484, 0.6669, 0.0021], ["Hf", "2a", 0, 0.8327, 0.5172], ["N", "2a", 0, 0.1314, 0.4373], ["N", "2a", 0, 0.8388, 0.872], ["N", "4b", 0.2208, 0.6863, 0.436]]}}, "notes_on_the_results": {"notes": ["Through its 5 N, each La shares edges with 4 La and 1 Hf, and corners with 6 La (La–N–La 105 to 170°) and 3 Hf. Through its 4 N, Hf shares edges with 3 La, and corners with 9 La.", "The LaN in the mixture lies 12 meV per atom below a measured form, which is in space group Fm-3m (COD 1537959).", "The magnetic order is undecided, since a rougher run with opposed spins, which are slight within the atomic spheres, ended near or below parallel spins and wasn't followed up. DFT often gives a metal weak moments that the real one lacks, so this one's may not be real.", "It has no gap, as the valence and conduction bands overlap, by at least 0.53 eV.", "With spin–orbit coupling it has no gap, as the valence and conduction bands, of both spins together, overlap by at least 0.47 eV. Without it there is none, as they overlap by at least 0.45 eV. The two overlaps come from different k-points, so a change in them needn't all be the coupling's."]}, "run_times": {"relaxation_and_ground_state": ["The learned potential PET-MAD, first guess at the structure, which DFT may not use (16 atoms): 16 s on 4 vCPUs (AMD EPYC).", "r²SCAN single point, 3 runs (16 atoms): from 18 s (120 k-points, light settings) to 66 s (36 k-points, spin-polarised) on 4 vCPUs, summing to 2.1 min.", "r²SCAN single point, 12 runs: from 11 s (16 atoms, 120 k-points, spin-polarised, light settings) to 55 s (16 atoms, 280 k-points, spin-polarised) on 16 vCPUs, summing to 6.3 min.", "r²SCAN relaxation, 3 runs (16 atoms, 120 k-points): from 45 s to 77 s (both of those: spin-polarised, 7 steps) on 16 vCPUs (Intel Xeon), summing to 3.0 min.", "r²SCAN single point with band energies, 3 runs (16 atoms, 280 k-points, spin-polarised): from 61 s (bands at 25 k-points) to 1.7 min (bands at 148 k-points) on 16 vCPUs (Intel Xeon), summing to 3.7 min.", "r²SCAN single point with density of states (16 atoms, 90 k-points, 720-point k-mesh for the density of states, spin-polarised): 41 s on 16 vCPUs (Intel Xeon).", "r²SCAN+SOC single point with density of states (16 atoms, 90 k-points, 720-point k-mesh for the density of states): 3.5 min on 16 vCPUs (Intel Xeon).", "r²SCAN+SOC single point with band energies (16 atoms, 90 k-points, bands at 18 k-points): 64 s on 16 vCPUs (Intel Xeon).", "Together these used 5.0 vCPU-hours."]}}